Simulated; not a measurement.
{"formula": "La3AuO6", "space_group": "P2/m", "property": "band gap under pressure", "method": {"name": "r²SCAN, from cells of slightly less and more volume with the shape and atoms relaxed, at 0 K", "program": "dft", "known_error": "In our tests of r²SCAN on nine mostly stiff crystals without moments, the gap's dE/d ln V was on average 1.0 eV from the measured one and its dE/dP 7 meV per GPa, though a soft crystal's error per GPa can be many times that."}, "notes": ["The slopes leave out spin–orbit coupling, which can change them.", "The remaining notes are on the crystal's structure and ground state.", "In our tests on compounds of Rh, Ir, Pd, Pt or Au with oxygen or a halogen, the gap in r²SCAN was typically 30 to 50% narrower than HSE06's, which may itself be too wide."], "caution": "Some of these results are doubtful; see the notes after them.", "values": {"gap_slope_with_pressure_meV_per_GPa": null, "gap_slope_with_log_volume_eV": null, "least_direct_gap_slope_with_log_volume_eV": -3.3, "hydrostatic_bulk_modulus_GPa": 116}, "structure": {"cell": {"a": 3.993, "b": 5.75, "c": 6.979, "beta": 104.16}, "sites": [["La", "1a", 0, 0, 0], ["La", "2n", 0.3859, 0.5, 0.726], ["Au", "1c", 0, 0, 0.5], ["O", "2j", 0.5, 0.2537, 0], ["O", "4o", 0.1378, 0.2494, 0.3336]], "relaxed_in": "r²SCAN", "starting_structure": "a guess, made by putting other elements into another crystal's structure, and relaxing or resizing it with learned potentials"}, "ground_state": {"method": "r²SCAN", "program": "dft", "energy_above_hull_meV_per_atom": 0, "band_gap_eV": 2.19, "band_gap_with_spin_orbit_eV": 2.16, "magnetic_order": "none"}, "notes_on_the_results": {"notes": ["With 2% less and more volume (steps of 0.02 in ln V), and the shape and atoms relaxed, the pressure changes by +2.45 and −2.18 GPa, which is a bulk modulus of 116 GPa. Each 1% of volume changes a by 0.19%, b by 0.23% and c by 0.48%, and the angles too.", "The r²SCAN gap changes by +49 meV when squeezed and by −65 meV when stretched. Those make no single slope, as the top of the valence bands moves to another k-point when stretched. The squeezed side alone gives a dE/d ln V of −2.47 eV and the stretched side −3.27, and neither counts as a result.", "The least direct gap changes by +64 meV when squeezed and by −68 meV when stretched, so its dE/d ln V is −3.30 eV and its dE/dP is 28.5 meV per GPa."]}, "run_times": {"this_property": ["r²SCAN relaxation in a fixed cell, 7 runs (10 atoms, 256 k-points): from 9 s (2 steps) to 20 s (4 steps) on 16 vCPUs (AMD EPYC), summing to 1.7 min.", "r²SCAN single point with band energies, 3 runs (10 atoms, 60 k-points): from 14 s (bands at 87 k-points) to 17 s (bands at 93 k-points) on 4 vCPUs (AMD EPYC), summing to 46 s.", "Together these used 31 vCPU-minutes."]}}